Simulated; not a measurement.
{"step": "COH* → CO* + H*", "face": "Mo(111)", "about": "Part of a network of reactions for the thermal atomic layer deposition of Mo on itself. The slab was cut from the crystal at rev-vdW-DF2's lattice (a = 3.149 Å), and is 9.7 Å thick, with its lowest 50% of atoms held. In rev-vdW-DF2 its surface energy is 8% above that of the lowest face that was tried, (110). In rev-vdW-DF2's tests of this slab with Cl, CO and an adatom, a finer k-mesh than the energies' moved an energy of adsorption by up to 0.03 eV (1.5%), a wider cell (where the site was the same) by 0.010 eV (0.6%), and more held layers by 0.06 eV (3.7%), where the percentages are of those energies' mean size.", "method": "Plane-wave PAW DFT in our DFT code. rev-vdW-DF2 made the structures and vibrations, from starts that learned potentials proposed, and r²SCAN+rVV10, optB88-vdW and RPBE are single points on those structures. optB88-vdW is close kin to rev-vdW-DF2, so their agreement shows little, and RPBE has no dispersion, so it binds large fragments too weakly. A star marks what is adsorbed. Each fragment is alone in its cell on a clean face, where a film that grows is crowded and rough. Energies are electronic, with no zero-point energy unless they say so. The slab is Mo84, with its lowest 42 atoms held, in a cell of 1.20 nm² by 25 Å, with a dipole correction. Its k-mesh is 2×2 shifted for structures and 3×3 shifted for energies, which are extrapolated from a Gaussian smearing of 0.2 eV. Each energy had a search for lower electronic states. rev-vdW-DF2's also tested for a magnet, and the other methods have spin only where it found one. Wavenumbers are with the slab held still, so by the reduced mass the stretch of a bond to one of its atoms is too low, by up to about half where that atom is much the lighter. Reactants and products are each at their lowest found, and apart, from runs that aren't among those timed here. Atoms count as bonded within 1.22 times the sum of their covalent radii plus 0.1 Å, and hollows of different stacking aren't told apart.", "search": "The learned potential PET-MAD began 18 scans and 40 guesses with the bonds half made, and refined the lowest, which it also tried at 24 other places. Another learned potential climbed from 32 copies of the lowest tops. DFT tried 1 of the lowest paths, and a lower one may exist. Moves between sites and conformers are taken to be faster than the step. One calculator jumped between all these structures, which is the likely cause of any warning on its trajectory's energy.", "known_errors": ["Against 15 barriers of small molecules on Ru, Rh, Ir and NiAl, derived from measurements (three are those of functionals that match molecular beams, one of them RPBE), the mean absolute error was 0.41 eV (46% of the mean size) in rev-vdW-DF2, 0.50 (55%) in r²SCAN+rVV10, 0.35 (39%) in optB88-vdW and 0.16 (18%) in RPBE. On average rev-vdW-DF2 put the 7 from the gas 0.56 eV (77%) too low, the 5 splittings on the surface 0.29 eV (31%) too low and the 3 recombinations 0.28 eV (22%) too high. In rev-vdW-DF2, 29 differences between them of over 0.2 eV (0.87 on average) were 58% off, and 86% had the right sign. So rev-vdW-DF2 missed our pass mark (0.2 eV and 25%, with differences under 50% off and 85% right in sign). RPBE met it. Trends between faces are barely tested. No measured case had a halogen, a precursor or a large ligand, or was on Mo or a silicide.", "A random 162 steps were searched again on PET-MAD alone, about three times as hard and from another seed. In rev-vdW-DF2 its top was over 0.1 eV lower (about 14% of a typical barrier) in 24, and that much higher in 11. Only 10 of the lower ones were converged saddles that lead to the products, and those were at most 0.5 eV lower.", "As a test of the program alone, VASP made r²SCAN+rVV10 single points on the same structures for 1099 steps of smaller fragments without spin. Its barriers differed from our DFT code's by a mean 0.004 eV (0.6% of their mean size), and by at most 0.03."], "outcome": "The top is a saddle that was converged on DFT's forces, with a negative curvature along its mode. DFT relaxations from its two sides gave the structures before and after it. Those could stop at 0.05 eV/Å, so either may be a shelf and no true minimum.", "top_above_the_reactants_eV": {"rev-vdW-DF2": 0.38, "r²SCAN+rVV10": 0.42, "optB88-vdW": 0.41, "RPBE": 0.41, "range": "0.04 eV, 10% of their mean size (0.04 eV without RPBE)"}, "reaction_energy_eV": {"rev-vdW-DF2": -0.92, "r²SCAN+rVV10": -1.0, "optB88-vdW": -0.97, "RPBE": -0.99, "range": "0.08 eV, 8% of their mean size (0.08 eV without RPBE)", "signs": "agree"}, "rates": {"about": "By transition-state theory, at kT/h over the highest in free energy of the top and the two sides, with no tunnelling, diffusion or count of equivalent paths. Where two fragments meet, a constant is per site, and is to be multiplied by both coverages. The adsorbate's atoms vibrate harmonically on a rigid slab, with imaginary modes and those under 50 cm⁻¹ raised to that, which understates the entropy of what is loosely bound.", "°C": [200, 300, 400], "forward": {"rev-vdW-DF2_zero_point_change_to_the_top_eV": -0.2, "rev-vdW-DF2_prefactor_over_the_top_at_300_°C_per_s": "9.0e+12", "log10_rate_constant_per_s": {"rev-vdW-DF2": [10.9, 11.4, 11.7], "r²SCAN+rVV10": [10.5, 11.0, 11.3], "optB88-vdW": [10.6, 11.1, 11.4], "RPBE": [10.6, 11.1, 11.4], "range": [0.4, 0.4, 0.4], "range_without_RPBE": [0.4, 0.4, 0.4]}}, "backward": {"rev-vdW-DF2_zero_point_change_to_the_top_eV": -0.05, "rev-vdW-DF2_prefactor_over_the_top_at_300_°C_per_s": "4.1e+12", "log10_rate_constant_per_s": {"rev-vdW-DF2": [-0.6, 1.7, 3.4], "r²SCAN+rVV10": [-2.0, 0.6, 2.4], "optB88-vdW": [-1.5, 1.0, 2.7], "RPBE": [-1.8, 0.7, 2.5], "range": [1.4, 1.1, 1.0], "range_without_RPBE": [1.4, 1.1, 1.0]}}}, "in_rev-vdW-DF2": {"apart": {"COH*": "C to 4 Mo; O to 1 Mo", "CO*": "C to 4 Mo; O to 1 Mo", "H*": "H to 2 Mo"}, "along_the_path": {"before": {"eV_against_the_top_on_the_structures_mesh": -0.38, "parting_O2–H3_Å": 0.99, "bonded": "C to 4 Mo; O to 1 Mo"}, "top": {"eV_against_the_top_on_the_structures_mesh": 0.0, "parting_O2–H3_Å": 1.28, "bonded": "C to 4 Mo; O to 1 Mo"}, "after": {"eV_against_the_top_on_the_structures_mesh": -1.32, "parting_O2–H3_Å": 2.9, "bonded": "C to 4 Mo; O to 1 Mo; H to 2 Mo"}}, "at_the_top": {"bonds_to_the_slab_Å": {"C1–Mo(s)": [2.15, 2.16, 2.2, 2.24], "O2–Mo(s)": [2.27]}, "own_bonds_Å": {"C1–O2": 1.36}, "bader_charge_e": -1.21, "bader_charges_e": {"C1": -0.32, "O2": -1.02, "H3": 0.12}, "work_function_eV": {"clean": 4.27, "with_it": 4.42}, "d_band_centre_of_the_bonded_atoms_when_clean_eV": -0.17, "largest_move_of_a_slab_atom_Å": 0.17, "wavenumbers_cm-1": "1463i 203 249 355 372 393 613 998 1128", "structure_Å": "C1 0.00 0.00 0.47; O2 -0.84 0.02 1.54; H3 -1.90 -0.53 1.07; Mo(s) -0.66 -0.68 -1.47; Mo(s) 1.15 1.39 -0.70; Mo(s) -1.50 1.63 0.08; Mo(s) 1.83 -1.15 0.03"}}, "run_times": ["a search for a fragment's poses with the learned potential PET-MAD (87 atoms): 267 s on 16 vCPUs (Intel Xeon).", "a search for a step's saddles with the learned potential PET-MAD (87 atoms): 480 s on 16 vCPUs (AMD EPYC).", "rev-vdW-DF2 search for a saddle and its ends in our DFT code, with the learned potential PET-MAD choosing the steps (87 atoms): 1,649 s on 16 vCPUs (Intel Xeon).", "rev-vdW-DF2 relaxation of a slab in our DFT code (84 atoms): 71 s on 16 vCPUs (Intel Xeon).", "rev-vdW-DF2 single point on a slab in our DFT code, with a search for lower electronic states, 3 runs (84 to 87 atoms): 55 to 929 s each on 16 vCPUs (AMD EPYC, Intel Xeon).", "r²SCAN+rVV10 single point on a slab in our DFT code, with a search for lower electronic states, 2 runs (84 to 87 atoms): 183 to 204 s each on 16 vCPUs (AMD EPYC).", "optB88-vdW single point on a slab in our DFT code, with a search for lower electronic states, 2 runs (84 to 87 atoms): 81 to 149 s each on 16 vCPUs (Intel Xeon).", "RPBE single point on a slab in our DFT code, with a search for lower electronic states, 2 runs (84 to 87 atoms): 84 to 168 s each on 16 vCPUs (AMD EPYC, Intel Xeon).", "searches for saddles and their ends with a learned potential, and not DFT (87 atoms): 13 s on one shared H100.", "rev-vdW-DF2 force constants of an adsorbate by finite differences in our DFT code (87 atoms): 594 s on 16 vCPUs (AMD EPYC)."]}